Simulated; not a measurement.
{"series": "Core levels after adsorption of the hydrides of C, N, O and F on bare C54-TiSi₂(001)", "what_changes": "the element", "about": "These values are gathered from the members' own records, and the series may have further members that aren't given here. A pair of members is compared in the methods that have both. The methods disagree on it if two put it in opposite orders, each by more than any stated margin, and it's otherwise too close to tell if one is within that margin. Signs are counted likewise. A percentage is null where the mean size is within the margin. Agreement between methods doesn't show that they're right.", "quantities": [{"quantity": "shift of the named atom's line from the free molecule's, in eV", "methods_and_checks": ["Plane-wave PAW DFT in VASP 6.6.1, as the difference of total energies with and without a core hole, corrected on a surface for the hole's periodic images. Each functional takes the same structure, which r²SCAN+rVV10 in our DFT code relaxed, mostly from a learned potential's proposal. Each element's binding energies are tied to one measured line, so the functionals' agreement on their size shows little, and it's their changes between members that test them. The runs have a frozen core, and on our test molecules r²SCAN's 2p shifts of Al, Si, P and S were on average 6 to 7% larger than all-electron PySCF's, by up to 0.6 eV, and some metals' were off by as large a share or more. A small shift whose initial- and final-state parts nearly cancel can be off by a larger one. A member with unlike atoms of an element gives the sort that its note names. Unless the quantity names an element, that atom can be of another element from one member to the next, as the one that binds comes first. Outside metals each face has its own zero, its vacuum level, so a change of binding energy between faces includes that of their potentials, and spectra wouldn't show it as it stands. Members can differ in their site and coverage, and their own records have the known errors."], "members": [{"member": "NH3", "note": "1s of N in NH3, bonded to 3 H, and to Ti of the surface; counted from free NH3's N bonded to 3 H; its sort is unchecked against measurements", "r²SCAN": -0.97, "RPBE": -1.23, "PBEsol": -1.06}, {"member": "H2O", "note": "1s of O in H2O, bonded to 2 H, and to Ti of the surface; counted from free H2O's O bonded to 2 H; its sort is unchecked against measurements", "r²SCAN": -1.79, "RPBE": -2.09, "PBEsol": -1.9}, {"member": "HF", "note": "1s of F in HF, bonded to H, and to Ti of the surface; counted from free HF's F bonded to H; its sort is unchecked against measurements", "r²SCAN": -3.77, "RPBE": -4.02, "PBEsol": -3.79}], "agreement": {"margin": 0.1, "all methods": {"on_each_member's_sign": {"agree": 3, "disagree": 0}, "on_each_pair's_order": {"agree": 3, "disagree": 0}}, "RPBE against r²SCAN": {"on_each_member's_sign": {"agree": 3, "disagree": 0}, "on_each_pair's_order": {"agree": 3, "disagree": 0}, "mean_difference": -0.27, "mean_absolute_difference_as_percent_of_the_mean_size": 12.4, "mean_absolute_difference_in_changes_between_members_as_percent_of_their_mean_size": 1.8}, "PBEsol against r²SCAN": {"on_each_member's_sign": {"agree": 3, "disagree": 0}, "on_each_pair's_order": {"agree": 3, "disagree": 0}, "mean_difference": -0.0733, "mean_absolute_difference_as_percent_of_the_mean_size": 3.4, "mean_absolute_difference_in_changes_between_members_as_percent_of_their_mean_size": 3.2}}}, {"quantity": "shift from the substrate's own line, of a surface atom that the species has changed, in eV", "methods_and_checks": ["Plane-wave PAW DFT in VASP 6.6.1, as the difference of total energies with and without a core hole, corrected on a surface for the hole's periodic images. Each functional takes the same structure, which r²SCAN+rVV10 in our DFT code relaxed, mostly from a learned potential's proposal. Each element's binding energies are tied to one measured line, so the functionals' agreement on their size shows little, and it's their changes between members that test them. The runs have a frozen core, and on our test molecules r²SCAN's 2p shifts of Al, Si, P and S were on average 6 to 7% larger than all-electron PySCF's, by up to 0.6 eV, and some metals' were off by as large a share or more. A small shift whose initial- and final-state parts nearly cancel can be off by a larger one. A member with unlike atoms of an element gives the sort that its note names. Unless the quantity names an element, that atom can be of another element from one member to the next, as the one that binds comes first. Outside metals each face has its own zero, its vacuum level, so a change of binding energy between faces includes that of their potentials, and spectra wouldn't show it as it stands. Members can differ in their site and coverage, and their own records have the known errors."], "members": [{"member": "NH3", "note": "2p3/2 of surface Ti bonded to 8 Si, and to N of the species; its sort is unchecked against measurements", "r²SCAN": 0.66, "RPBE": 0.6, "PBEsol": 0.6}, {"member": "H2O", "note": "2p3/2 of surface Ti bonded to 8 Si, and to O of the species; its sort is unchecked against measurements", "r²SCAN": 0.65, "RPBE": 0.6, "PBEsol": 0.61}, {"member": "HF", "note": "2p3/2 of surface Ti bonded to 8 Si, and to F of the species; its sort is unchecked against measurements", "r²SCAN": 0.65, "RPBE": 0.6, "PBEsol": 0.6}], "agreement": {"margin": 0.1, "all methods": {"on_each_member's_sign": {"agree": 3, "disagree": 0}, "on_each_pair's_order": {"agree": 0, "disagree": 0, "too_close_to_tell": 3}}, "RPBE against r²SCAN": {"on_each_member's_sign": {"agree": 3, "disagree": 0}, "on_each_pair's_order": {"agree": 0, "disagree": 0, "too_close_to_tell": 3}, "mean_difference": -0.0533, "mean_absolute_difference_as_percent_of_the_mean_size": 8.2, "mean_absolute_difference_in_changes_between_members_as_percent_of_their_mean_size": null}, "PBEsol against r²SCAN": {"on_each_member's_sign": {"agree": 3, "disagree": 0}, "on_each_pair's_order": {"agree": 0, "disagree": 0, "too_close_to_tell": 3}, "mean_difference": -0.05, "mean_absolute_difference_as_percent_of_the_mean_size": 7.7, "mean_absolute_difference_in_changes_between_members_as_percent_of_their_mean_size": null}}}]}